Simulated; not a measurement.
{"formula": "BaMgAg2Ga", "space_group": "Imm2", "property": "electric field gradients and quadrupole couplings", "method": {"name": "r²SCAN", "program": "dft", "known_error": "In our tests on 74 crystals, 83 quadrupole couplings of various elements lay typically 10% from the measured ones, and within 25% four times in five, though small ones can be far off."}, "notes": ["The gradients are for atoms at rest. Vzz is the tensor's principal value of largest size. A coupling is the size of eQVzz/h, for the isotope's tabulated quadrupole moment Q (Stone, IAEA, INDC(NDS)-0833, 2021). A site's number counts its element's sites in the structure's order."], "caution": "Some of these results are doubtful; see the notes after them.", "structure": {"cell": {"a": 4.36, "b": 4.726, "c": 12.065}, "sites": [["Ba", "2a", 0, 0, 0], ["Mg", "2b", 0, 0.5, 0.2547], ["Ag", "2a", 0, 0, 0.6084], ["Ag", "2b", 0, 0.5, 0.7549], ["Ga", "2a", 0, 0, 0.3793]], "relaxed_in": "r²SCAN", "starting_structure": "a calculated one from the Alexandria database"}, "values": {"sites": {"Ba": {"Vzz_1e21_V_per_m2": -3.46, "asymmetry": 0.5, "isotope": "137Ba", "quadrupole_coupling_size_MHz": 19.7, "highest_NQR_line_MHz": 10.3}, "Mg": {"Vzz_1e21_V_per_m2": 0.9, "asymmetry": 0.66, "isotope": "25Mg", "quadrupole_coupling_size_MHz": 4.33, "highest_NQR_line_MHz": 1.21}, "Ag1": {"Vzz_1e21_V_per_m2": -8.17, "asymmetry": 0.25}, "Ag2": {"Vzz_1e21_V_per_m2": 3.58, "asymmetry": 0.35}, "Ga": {"Vzz_1e21_V_per_m2": -4.83, "asymmetry": 0.67, "Vzz_axis": "along b", "isotope": "69Ga", "quadrupole_coupling_size_MHz": 20.0, "highest_NQR_line_MHz": 10.7}}}, "ground_state": {"method": "r²SCAN", "program": "dft", "energy_above_hull_meV_per_atom": 92, "magnetic_order": "none"}, "notes_on_the_results": {"notes": ["By Löwdin's projections, Ga's p orbital along the axis of Vzz holds 1.05 electrons, and the two across it 0.87 each on average. These counts move charge from anions to cations, so they compare only between sites with like neighbours, and to about 0.03 electron. In our tests an imbalance of under 0.2 electron followed the gradient poorly.", "At Ba, Mg, Ag1 and Ag2, a coarser mesh of k-points may change the gradient by up to a quarter, or by 0.04 × 10²¹ V/m² where it is small."]}, "run_times": {"this_property": ["r²SCAN single point with electric field gradients (5 atoms, 3,200 k-points): 24 s on 16 vCPUs (AMD EPYC).", "r²SCAN single point with electric field gradients (5 atoms, 1,600 k-points): 52 s on 4 vCPUs (AMD EPYC).", "r²SCAN single point (5 atoms, 720 k-points): 41 s on 4 vCPUs (AMD EPYC).", "Together these used 13 vCPU-minutes."]}}